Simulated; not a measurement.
{"formula": "BaTaNiS3", "space_group": "P2_1/m", "property": "magnetic ground state among collinear orders", "method": {"name": "r²SCAN", "program": "dft", "known_error": "On insulators without a U in our tests, it told rightly whether a magnet has a net moment or is an antiferromagnet in 124 of 135, missed measured ordered moments by 0.4 μB on average, and gave an order to 9 of 22 that really have none. Its competing phases and elements may have used any of our builds. Put on one zero, their energies agreed within 0.13 meV per atom in nine of ten, but about one magnetic run in fifty ended in another state."}, "notes": ["The values leave out spin–orbit coupling."], "caution": "Some of these results are doubtful; see the notes after them.", "values": {"magnetic_order": "none", "kind_of_order_is_decided_in_this_method": true, "net_moment_μB_per_formula_unit": 0.0}, "structure": {"cell": {"a": 7.035, "b": 9.411, "c": 7.34, "beta": 104.98}, "sites": [["Ba", "2e", 0.0017, 0.25, 0.1393], ["Ba", "2e", 0.9844, 0.25, 0.616], ["Ni", "2e", 0.4262, 0.25, 0.9793], ["Ni", "2e", 0.4356, 0.25, 0.5188], ["Ta", "4f", 0.4998, 0.0038, 0.7822], ["S", "2e", 0.6121, 0.25, 0.2812], ["S", "2e", 0.6346, 0.25, 0.7976], ["S", "4f", 0.2352, 0.058, 0.9334], ["S", "4f", 0.2688, 0.0483, 0.4449]], "relaxed_in": "r²SCAN", "starting_structure": "a calculated one from the Alexandria database"}, "ground_state": {"method": "r²SCAN", "program": "dft", "energy_above_hull_meV_per_atom": 104}, "notes_on_the_results": {"notes": ["The crystal's relaxation began in space group Cmcm with 12 atoms in the primitive cell, and didn't keep that symmetry.", "No lower state came from starting with parallel or opposed spins.", "In r²SCAN, a gap as narrow as this crystal's is often half the real one, or less."]}}